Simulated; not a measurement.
{"formula": "BiI3", "space_group": "R-3", "property": "relaxed structure and ground state", "method": {"name": "HSEsol", "program": "dft", "in_general": "The crystal is relaxed with density functional theory in a plane-wave PAW code, using HSEsol, a hybrid of PBEsol with a quarter of exact exchange at short range, with spin. DFT starts from a learned potential's guess (PET-MAD or PET-OMat) where that lies near the starting structure, and from the starting structure too where the guess goes far. A few collinear magnetic orders are tried wherever a moment survives, and the relaxation keeps the starting symmetry unless such an order lowers it. All this is at 0 K, for perfectly ordered crystals, without zero-point energy, spin–orbit coupling, a Hubbard U or long-range dispersion forces. Here r²SCAN relaxes each crystal first and searches its magnetic orders. HSEsol then relaxes it again on a coarser k-mesh, and its energy is corrected to the usual mesh by the change that r²SCAN shows between the two. In HSE06, where we tested it, that leaves an error of about 2 meV per atom in an insulator, and up to 20 in a metal. Where both functionals give a crystal no moments and a gap of over 0.15 eV, and r²SCAN shows that the coarser mesh displaces its structure, that is corrected in the same way.", "caveats": ["Spin–orbit coupling, which is left out, may narrow this gap. In our tests on 266 insulators with bismuth, pooled over methods from PBE and r²SCAN to hybrids and G₀W₀, it took 0.45 eV off the gap in the median, and up to 1.7.", "HSEsol keeps HSE06's screening length, which HSE06's authors chose partly by its agreement with 13 solids' measured band gaps, and this crystal may have been among them."]}, "structure": {"cell": {"a": 7.576, "c": 21.163}, "sites": [["Bi", "6c", 0, 0, 0.1667], ["I", "18f", 0.0117, 0.3351, 0.9178]], "relaxed_in": "HSEsol", "starting_structure": "a measured one from the Crystallography Open Database", "before_relaxation": {"space_group": "R-3", "cell": {"a": 7.516, "c": 20.718}, "sites": [["Bi", "6c", 0, 0, 0.1667], ["I", "18f", 0.002, 0.3415, 0.9195]]}}, "values": {"volume_Å3_per_atom": 43.83, "density_g_per_cm3": 5.58, "formation_energy_eV_per_atom": -0.497, "band_gap_eV": 3.11, "least_direct_gap_eV": 3.13, "magnetic_order": "none"}, "measured": ["Measured at an unlisted temperature: a = 7.516 Å and c = 20.718 Å (Zeitschrift für Kristallographie 123, 67, 1966; COD 8104287). The relaxed volume is 3.8% larger. In the measured cell, the relaxed fractional coordinates put every atom within 0.12 Å of its measured place."], "notes_on_the_results": {"notes": ["Relaxed BiI₃: space group R-3, 8 atoms in the primitive cell, 43.83 Å³ per atom, 5.58 g/cm³", "Neighbours: Bi has 6 I (3 at 3.05 and 3 at 3.07 Å) [BiI₆ octahedron]. I has 2 Bi at 3.05 and 3.07 Å (91° apart).", "The strongest bonds, judged by their lengths, form layers, and the shortest contact between those is I–I at 4.28 Å.", "Formation energy: −0.497 eV per atom, from rhombohedral Bi (space group R-3m) and solid I₂ (space group Cmce).", "Magnetism: no moments.", "r²SCAN had relaxed the crystal to 46.47 Å³ per atom.", "Band gap (HSEsol): 3.11 eV, indirect, from a point near k = (0.1, 0.09, 0.96) to the zone-boundary point k = (0, 0, 1.5). At their nearest, the two edges' k-points lie 0.22 Å⁻¹ apart. The least direct gap is 3.13 eV, at a point near k = (0, 0, 1.2). Spin–orbit coupling, which is left out, may narrow this gap. In our tests on 266 insulators with bismuth, pooled over methods from PBE and r²SCAN to hybrids and G₀W₀, it took 0.45 eV off the gap in the median, and up to 1.7. On this structure r²SCAN's gap is 2.84 eV, and its least direct gap is 2.87 eV. Here k is in the reciprocal axes of the conventional cell."]}, "run_times": {"this_calculation": ["r²SCAN single point, 3 runs (8 atoms): from 5 s (16 k-points) to 21 s (3×3×3 k-mesh, spin-polarised) on 4 vCPUs, summing to 35 s.", "r²SCAN relaxation (8 atoms, 3×3×3 k-mesh, 6 steps): 9 s on 4 vCPUs (Intel Xeon).", "r²SCAN relaxation (8 atoms, 100 k-points, 2 steps): 10 s on 16 vCPUs (Intel Xeon).", "HSEsol relaxation (8 atoms, 16 k-points, 7 steps): 2.3 min on 16 vCPUs (AMD EPYC).", "r²SCAN single point with band energies, 3 runs (8 atoms, 3×3×3 k-mesh): from 7 s (bands at 15 k-points) to 13 s (bands at 52 k-points) on 4 vCPUs (AMD EPYC), summing to 29 s.", "HSEsol single point with band energies (8 atoms, 3×3×3 k-mesh, bands at 6 k-points): 58 s on 16 vCPUs (AMD EPYC).", "Together these used 60 vCPU-minutes."]}}